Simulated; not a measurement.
{"formula": "Ba2TiO4", "space_group": "P2_1/c", "property": "spin–orbit splittings at the band edges", "method": {"name": "r²SCAN with spin–orbit coupling", "program": "dft", "known_error": "In our tests on 11 semiconductors with no atom heavier than tellurium, r²SCAN's split-off energies were typically 5% under the measured ones (in Carrier and Wei, arXiv:cond-mat/0403409), while its gaps are usually too narrow, and its spin splittings have had only one test against measurement (Sakano et al., arXiv:1205.3005)."}, "notes": ["The bands, and so the gap, were made self-consistent with spin–orbit coupling, with no atom moved.", "The crystal has an inversion, which with time reversal keeps every level twofold, so no band's spins are split.", "Coordinates of k are in the reciprocal axes of the conventional cell.", "The remaining notes are on the crystal's structure and ground state.", "In a wide-gap oxide of Ti, V, Nb, Ta, Mo or W, the gap in r²SCAN is typically 0 to 15% below the measured edge of absorption, by our tests."], "values": {"r²SCAN_gap_without_the_coupling_eV": 4.8, "r²SCAN_gap_with_the_coupling_eV": 4.8, "valence_top_at": "zone-boundary point k = (0.5, 0, 0)", "conduction_bottom_at": "Γ", "valence_spin_splitting_meV": 0, "valence_spin_splitting_coefficient_α_eV_Å": 0, "conduction_spin_splitting_meV": 0, "conduction_spin_splitting_coefficient_α_eV_Å": 0}, "structure": {"cell": {"a": 6.147, "b": 7.682, "c": 11.873, "beta": 117.45}, "sites": [["Ba", "4e", 0.0252, -0.0011, 0.3007], ["Ba", "4e", 0.3069, 0.1595, 0.0744], ["Ti", "4e", 0.3434, 0.72, 0.0828], ["O", "4e", 0.1425, 0.6754, 0.6375], ["O", "4e", 0.2591, 0.6813, 0.428], ["O", "4e", 0.2791, 0.0091, 0.5656], ["O", "4e", 0.3336, 0.2397, 0.8116]], "relaxed_in": "r²SCAN", "starting_structure": "a measured one from the Crystallography Open Database"}, "ground_state": {"method": "r²SCAN", "program": "dft", "energy_above_hull_meV_per_atom": 0, "magnetic_order": "none"}, "notes_on_the_results": {"notes": ["Without the coupling, neither edge is a threefold level that lies clear of the other bands, so no split-off energy is given."]}, "run_times": {"this_property": ["r²SCAN+SOC single point with band energies (28 atoms, 24 k-points, with a search for the band edges): 50 min on 16 vCPUs (AMD EPYC)."]}}